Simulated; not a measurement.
{"material": "amorphous SiO₂/largely crystalline HfO₂ with an oxide layer of Al, at 10.9×10¹⁴ cations/cm²", "family": "thinner and thicker dipole layers between amorphous silica and largely crystalline hafnia", "design": {"dopant": "Al", "codopant": null, "share": 50, "cations": 12}, "added_cations_1e14_per_cm2": {"Al": 10.88}, "method": "Learned potentials made this structure. NEP89 quenched the two films, and PET-MAD relaxed them, and then, with every mass set to 25 u, melted the middle of the stack at 5000 K, held it at 3200 K for 4.5 ps, cooled it to 1400 K in 9 ps and then to 100 K, and relaxed it. r²SCAN at 500 eV (PAW, Γ point, dipole correction) then relaxed it for up to 12 steps, towards 0.12 eV/Å. Atoms tagged 0 stayed where the potentials put them, and those tagged 2 moved as one body. The undoped stacks' and crystalline oxides' values were calculated beforehand in the DFT code, with the same PAW files. A threshold shift is the vacuum step of a blank, which is the same stack with a layer of HfO₂, less this stack's. The blank's layer has as many cations as this one. What HSE06 adds to the blank is taken from a blank with eight. No cell was tested for whether bonds still join the silica to the hafnia.", "check_against_measurements": "At this dose the method failed its check. With La, Al and Y, mean shifts from the blank were 0.37 V off, where predicting no shift gives 0.29, though the three came out in the measured order. From the stack with no layer, which wasn't the check's zero, they were 0.20 V off. The measured values were interpolated or scaled from other doses, and the other elements and quantities are unchecked at this one. Measured with Al alone, in other stacks: +40 mV for each 10¹⁴/cm² (Suarez-Segovia et al., IEEE Electron Device Letters), and +0.12 V for 0.56 nm of its oxide (Zheng et al., IEEE Transactions on Electron Devices, 2022).", "limits": "There is no silicon channel, gate metal or fixed charge, and the layer was put at the interface by hand. The potentials have no explicit long-range electrostatics. PET-MAD's energies favour large dipoles more than r²SCAN's do, so it probably exaggerates differences between layers. The slab's free faces can set its gap. The melt's height is fixed by an assumed volume for each oxide, which the added thickness mostly repeats.", "note": "This is one small glass. Its step scatters from glass to glass by 0.6 to 1.2 V, depending on the layer, so only the mean of many is a prediction. A state's shares are as the DFT code divides it among the atoms, and another division would give other shares.", "zero_of_the_shifts": "The blank only adds HfO₂ to HfO₂, which should shift nothing, yet its vacuum step lies 0.41 ± 0.05 V from that of the stack with no layer, for an unknown cause. So the zero of these shifts is unsure by about that much, and those from the blank were mostly more negative than the measured ones.", "threshold_shift_of_all_cells_V": {"mean": 0.295, "standard_error": 0.088, "cells": 125, "mean_from_the_stack_with_no_layer": 0.718}, "r2SCAN": {"vacuum_step_hafnia_less_silica_eV": -2.969, "slab_gap_eV": 3.738, "highest_filled_state_shares": {"Si": 0.03, "O": 0.97, "Hf": 0.0, "Al": 0.0}, "lowest_empty_state_shares": {"Si": 0.0, "O": 0.4, "Hf": 0.6, "Al": 0.0}, "threshold_shift_V": 1.385, "largest_force_left_eV_per_angstrom": 0.061, "dopants": {"Al": {"effective_coordination_number": 4.28, "oxygen_bond_angstrom": 1.804, "share_of_its_oxygens_on_Si": 0.17, "share_of_its_oxygens_on_Hf": 0.75}}, "Si_O_Si_bridges": 44, "oxygens_on_one_Si": 8, "O_O_bonds": 0}, "structure_from_the_learned_potentials": {"cell_angstrom": [10.5, 10.5, 29.0], "elements": "Si Si O O O O O Si O O Si O O O Si O O O Si O O Si Si O O O O Si O O O O Si O Si O Si O Si O O O O O Si O Si Si Si O O Si Si O O O O O O Si O O O O O Si O Si Si O Si O O O O Hf O Hf Hf Hf O O O O O O Hf Hf Hf O O O Hf Hf Hf O O O O O Hf O O O O Hf Hf O O Hf O Hf O O O Hf Hf O O O Hf Hf O O Hf O Hf Hf O Hf O Hf O O O O O O O O O O O O O O Al O O Al Al O Al O O O Al Al Al Al O O O Al O Al O O O Al O O Al O", "tags": "000111010100000011001001000110110001111011011111100000000101101100010110222122122112112112122112112122221111222212121212121111222122111111112222111111111111111111111111111111", "positions_angstrom": [[7.484, 8.54, 5.984], [7.099, 0.85, 5.973], [1.597, 6.34, 5.642], [4.565, 4.038, 15.405], [5.226, 6.804, 15.266], [8.354, 9.597, 11.417], [4.735, 9.194, 8.651], [1.513, 7.917, 10.729], [6.748, 2.186, 5.107], [0.019, 0.52, 10.841], [2.865, 2.581, 6.109], [6.34, 3.605, 7.217], [8.898, 7.745, 6.031], [1.711, 3.65, 5.673], [1.023, 4.974, 6.284], [5.766, 0.5, 6.873], [2.758, 4.767, 11.903], [8.14, 4.516, 11.658], [5.43, 6.338, 5.748], [4.28, 2.982, 5.469], [6.214, 0.498, 11.937], [6.027, 9.98, 8.123], [9.657, 0.68, 7.803], [10.261, 2.995, 11.155], [5.428, 6.012, 7.363], [2.886, 7.628, 7.599], [1.308, 4.886, 7.886], [4.001, 3.831, 11.675], [1.658, 6.512, 9.959], [9.919, 5.189, 6.092], [6.728, 0.223, 9.364], [0.07, 5.194, 12.554], [6.574, 5.019, 8.0], [10.076, 2.051, 8.598], [5.82, 3.424, 5.676], [1.905, 2.001, 9.928], [7.421, 10.116, 12.653], [10.069, 2.222, 16.246], [2.465, 7.809, 13.75], [6.456, 7.503, 5.318], [4.446, 1.195, 9.823], [9.95, 5.168, 9.884], [7.07, 8.876, 7.532], [2.818, 6.21, 14.03], [6.739, 4.13, 10.947], [6.537, 4.972, 9.584], [9.746, 4.514, 11.359], [5.97, 1.137, 10.462], [9.621, 9.742, 10.441], [3.097, 2.569, 7.709], [2.08, 8.963, 5.513], [1.762, 10.338, 6.343], [2.645, 7.499, 5.994], [8.332, 1.097, 6.993], [2.472, 10.2, 7.787], [7.482, 9.965, 5.173], [10.321, 6.966, 8.043], [2.559, 8.901, 10.005], [4.007, 6.961, 5.305], [0.581, 5.86, 8.971], [7.56, 3.578, 15.74], [2.395, 1.121, 5.589], [9.362, 9.973, 8.849], [3.965, 3.603, 10.049], [0.201, 0.15, 6.673], [9.241, 6.435, 6.921], [7.943, 5.784, 7.613], [0.313, 1.926, 10.1], [3.154, 8.936, 8.521], [10.485, 8.396, 10.625], [3.351, 2.314, 9.301], [5.884, 4.93, 5.02], [5.484, 4.175, 21.963], [5.487, 7.676, 21.957], [8.012, 0.682, 22.157], [0.198, 7.737, 19.793], [8.009, 7.68, 22.154], [4.228, 0.675, 23.54], [5.518, 4.192, 19.778], [9.478, 4.178, 23.552], [2.758, 7.672, 22.148], [0.938, 0.691, 18.329], [9.351, 6.17, 19.831], [0.237, 0.688, 21.959], [1.843, 7.794, 18.412], [4.196, 6.01, 20.179], [4.229, 4.173, 23.546], [1.023, 4.099, 16.269], [2.573, 9.815, 18.77], [5.518, 2.427, 23.92], [7.209, 7.939, 18.432], [0.234, 4.176, 21.969], [9.478, 7.679, 23.541], [5.516, 7.537, 19.805], [10.373, 4.376, 19.846], [3.078, 2.421, 23.975], [1.348, 9.521, 20.334], [1.933, 3.809, 14.496], [0.27, 9.43, 23.903], [5.122, 1.57, 15.773], [1.646, 9.426, 22.436], [0.236, 7.674, 21.959], [2.762, 0.678, 22.15], [3.079, 9.423, 23.961], [1.961, 1.037, 14.797], [10.233, 0.782, 19.877], [2.848, 5.842, 18.693], [10.116, 5.204, 15.504], [8.328, 5.934, 23.974], [9.481, 0.679, 23.544], [5.489, 0.686, 21.961], [1.642, 2.426, 22.449], [6.332, 3.308, 17.943], [5.517, 9.426, 23.908], [3.534, 1.148, 19.093], [6.894, 5.928, 22.446], [0.701, 8.503, 16.497], [8.009, 4.179, 22.166], [8.962, 4.596, 17.862], [3.079, 5.928, 23.972], [3.389, 2.285, 14.61], [6.896, 9.43, 22.444], [8.583, 0.683, 18.646], [4.803, 6.918, 17.948], [8.32, 2.527, 17.705], [6.67, 9.48, 20.394], [4.227, 7.673, 23.536], [1.642, 5.923, 22.448], [8.331, 9.429, 23.972], [5.299, 0.57, 19.884], [0.268, 5.93, 23.92], [6.894, 2.429, 22.451], [5.928, 9.067, 16.005], [6.715, 5.807, 20.159], [2.217, 2.416, 16.94], [1.214, 4.328, 18.358], [4.218, 9.192, 19.733], [6.659, 8.885, 13.37], [9.361, 9.282, 19.869], [6.259, 2.372, 20.34], [8.33, 2.428, 23.98], [5.518, 5.927, 23.912], [0.27, 2.425, 23.923], [2.758, 4.174, 22.163], [6.701, 2.574, 10.512], [10.258, 10.178, 15.97], [7.782, 9.611, 18.984], [1.36, 2.493, 20.258], [8.354, 0.432, 13.725], [6.12, 0.257, 16.453], [9.072, 0.826, 15.262], [3.87, 2.555, 12.715], [5.378, 8.403, 14.405], [9.319, 2.693, 19.617], [6.189, 0.053, 18.2], [3.739, 8.728, 13.969], [1.673, 5.009, 13.175], [6.096, 7.392, 16.782], [3.882, 5.651, 15.361], [1.189, 0.934, 16.409], [2.235, 9.787, 16.796], [7.567, 6.352, 16.632], [1.198, 7.973, 14.74], [8.477, 6.501, 18.238], [3.694, 3.889, 18.944], [5.889, 3.193, 16.171], [5.5, 4.459, 11.944], [1.912, 7.803, 12.261], [2.606, 5.549, 16.629], [2.433, 2.598, 18.754], [7.683, 1.041, 16.306], [9.881, 7.563, 17.767], [8.506, 4.986, 16.061], [1.416, 5.961, 20.284]]}, "structure_after_r2SCAN": {"cell_angstrom": [10.5, 10.5, 29.0], "elements": "Si Si O O O O O Si O O Si O O O Si O O O Si O O Si Si O O O O Si O O O O Si O Si O Si O Si O O O O O Si O Si Si Si O O Si Si O O O O O O Si O O O O O Si O Si Si O Si O O O O Hf O Hf Hf Hf O O O O O O Hf Hf Hf O O O Hf Hf Hf O O O O O Hf O O O O Hf Hf O O Hf O Hf O O O Hf Hf O O O Hf Hf O O Hf O Hf Hf O Hf O Hf O O O O O O O O O O O O O O Al O O Al Al O Al O O O Al Al Al Al O O O Al O Al O O O Al O O Al O", "tags": "000111010100000011001001000110110001111011011111100000000101101100010110222122122112112112122112112122221111222212121212121111222122111111112222111111111111111111111111111111", "positions_angstrom": [[7.484, 8.54, 5.984], [7.099, 0.85, 5.973], [1.597, 6.34, 5.642], [4.151, 4.389, 15.425], [4.859, 7.144, 15.268], [8.259, 9.672, 11.47], [4.735, 9.194, 8.651], [1.385, 7.967, 10.677], [6.748, 2.186, 5.107], [-0.081, 0.555, 10.88], [2.865, 2.581, 6.109], [6.34, 3.605, 7.217], [8.898, 7.745, 6.031], [1.711, 3.65, 5.673], [1.023, 4.974, 6.284], [5.766, 0.5, 6.873], [2.915, 5.108, 12.053], [8.12, 4.5, 11.637], [5.43, 6.338, 5.748], [4.28, 2.982, 5.469], [6.068, 0.579, 11.9], [6.027, 9.98, 8.123], [9.657, 0.68, 7.803], [10.309, 3.045, 11.168], [5.428, 6.012, 7.363], [2.886, 7.628, 7.599], [1.308, 4.886, 7.886], [3.932, 3.952, 11.711], [1.554, 6.511, 10.012], [9.919, 5.189, 6.092], [6.708, 0.225, 9.37], [0.014, 5.356, 12.413], [6.574, 5.019, 8.0], [10.076, 2.051, 8.598], [5.82, 3.424, 5.676], [1.874, 1.931, 9.926], [7.257, 10.217, 12.642], [9.636, 2.578, 16.226], [2.173, 8.159, 13.728], [6.456, 7.503, 5.318], [4.429, 1.283, 9.783], [9.881, 5.119, 9.791], [7.07, 8.876, 7.532], [2.467, 6.576, 14.106], [6.722, 4.12, 10.921], [6.486, 4.99, 9.587], [9.709, 4.542, 11.293], [5.935, 1.187, 10.404], [9.511, 9.79, 10.456], [3.097, 2.569, 7.709], [2.08, 8.963, 5.513], [1.762, 10.338, 6.343], [2.645, 7.499, 5.994], [8.332, 1.097, 6.993], [2.472, 10.2, 7.787], [7.482, 9.965, 5.173], [10.321, 6.966, 8.043], [2.499, 8.89, 9.983], [4.007, 6.961, 5.305], [0.55, 5.843, 8.956], [7.137, 3.953, 15.759], [2.395, 1.121, 5.589], [9.298, 10.01, 8.861], [3.779, 3.678, 10.106], [0.201, 0.15, 6.673], [9.241, 6.435, 6.921], [7.943, 5.784, 7.613], [0.284, 1.931, 10.107], [3.154, 8.936, 8.521], [10.354, 8.425, 10.569], [3.289, 2.358, 9.305], [5.884, 4.93, 5.02], [4.923, 4.59, 21.939], [4.925, 8.09, 21.933], [7.45, 1.097, 22.133], [-0.3, 8.144, 19.757], [7.448, 8.095, 22.13], [3.666, 1.09, 23.516], [5.034, 4.602, 19.741], [8.916, 4.592, 23.528], [2.196, 8.087, 22.124], [0.464, 1.086, 18.321], [8.844, 6.592, 19.806], [-0.324, 1.103, 21.935], [1.378, 8.197, 18.398], [3.683, 6.454, 20.151], [3.668, 4.588, 23.522], [0.654, 4.478, 16.194], [2.094, 10.23, 18.78], [4.956, 2.842, 23.896], [6.746, 8.336, 18.407], [-0.328, 4.59, 21.945], [8.916, 8.093, 23.517], [5.022, 7.954, 19.769], [9.866, 4.787, 19.778], [2.517, 2.836, 23.951], [0.832, 9.926, 20.318], [1.619, 4.165, 14.464], [-0.292, 9.845, 23.879], [4.704, 1.924, 15.786], [1.085, 9.841, 22.412], [-0.326, 8.089, 21.935], [2.2, 1.093, 22.126], [2.518, 9.838, 23.937], [1.534, 1.407, 14.811], [9.736, 1.167, 19.844], [2.346, 6.248, 18.685], [9.701, 5.574, 15.521], [7.767, 6.348, 23.95], [8.92, 1.094, 23.52], [4.927, 1.1, 21.937], [1.08, 2.84, 22.425], [5.875, 3.689, 17.937], [4.956, 9.841, 23.884], [3.048, 1.564, 19.111], [6.332, 6.343, 22.422], [0.322, 8.866, 16.453], [7.448, 4.594, 22.142], [8.498, 4.994, 17.87], [2.518, 6.343, 23.948], [3.003, 2.597, 14.612], [6.335, 9.845, 22.42], [8.092, 1.074, 18.62], [4.365, 7.308, 17.918], [7.902, 2.907, 17.651], [6.177, 9.893, 20.366], [3.665, 8.088, 23.512], [1.08, 6.338, 22.424], [7.769, 9.844, 23.948], [4.826, 0.988, 19.839], [-0.293, 6.345, 23.896], [6.332, 2.844, 22.427], [5.568, 9.424, 15.943], [6.2, 6.221, 20.173], [1.767, 2.8, 16.956], [0.73, 4.735, 18.312], [3.739, 9.608, 19.718], [6.464, 9.005, 13.369], [8.857, 9.679, 19.849], [5.75, 2.788, 20.332], [7.768, 2.843, 23.956], [4.956, 6.342, 23.888], [-0.292, 2.84, 23.899], [2.197, 4.589, 22.139], [6.734, 2.585, 10.432], [9.853, 10.529, 16.003], [7.292, 10.01, 18.956], [0.857, 2.917, 20.235], [8.09, 0.613, 13.725], [5.714, 0.607, 16.406], [8.688, 1.152, 15.248], [3.606, 2.714, 12.752], [5.09, 8.689, 14.341], [8.844, 3.082, 19.574], [5.715, 0.424, 18.157], [3.463, 9.072, 13.897], [1.591, 5.331, 13.08], [5.681, 7.782, 16.771], [3.516, 6.011, 15.408], [0.756, 1.309, 16.415], [1.811, 10.182, 16.812], [7.143, 6.737, 16.616], [0.906, 8.451, 14.689], [8.027, 6.918, 18.202], [3.203, 4.296, 18.959], [5.466, 3.548, 16.169], [5.499, 4.376, 11.951], [1.689, 7.957, 12.237], [2.197, 5.934, 16.632], [1.951, 3.007, 18.755], [7.269, 1.397, 16.251], [9.44, 7.963, 17.735], [8.082, 5.369, 16.056], [0.892, 6.364, 20.261]]}, "run_times": ["melt and quench of 2 cells with the learned potential PET-MAD, 64 runs (174 atoms): 3,056 to 6,190 s each on 4 vCPUs (AMD EPYC).", "r²SCAN relaxation, 128 runs (174 atoms): 103 to 1,002 s each on 16 vCPUs (AMD EPYC, Intel Xeon).", "HSE06 single point, 4 runs (174 atoms): 357 to 930 s each on 16 vCPUs (AMD EPYC, Intel Xeon)."]}